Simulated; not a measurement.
{"formula": "La2PdO4", "space_group": "P4/ncc", "property": "band gap", "method": {"name": "HSE06, without phonons or spin–orbit coupling, but for the values that name the coupling", "program": "dft", "known_error": "We have no test on such crystals, and in our tests on nine compounds of Pd, Pt or Ir without moments, none an oxide, fluoride or chloride, HSE06 missed the measured gap by 0.3 eV on average, either way."}, "notes": ["If this gap lies between the filled and the empty d levels of Pd, excitations within that shell can absorb light far below it."], "caution": "The crystal's structure or ground state is in some doubt; see the notes after the results.", "values": {"band_gap_eV": 3.26, "gap_type": "direct", "valence_top_at": "Γ", "conduction_bottom_at": "Γ", "least_direct_gap_eV": 3.26, "band_gap_with_spin_orbit_eV": 3.23}, "structure": {"origin_choice": 2, "cell": {"a": 8.177, "c": 6.742}, "sites": [["La", "8f", 0.0708, 0.9292, 0.25], ["Pd", "4c", 0.25, 0.25, 0.062], ["O", "16g", 0.0091, 0.1796, 0.0735]], "relaxed_in": "r²SCAN", "starting_structure": "a calculated one from the Open Quantum Materials Database"}, "ground_state": {"method": "r²SCAN", "program": "dft", "energy_above_hull_meV_per_atom": 38, "band_gap_eV": 1.93, "magnetic_order": "none"}, "notes_on_the_results": {"notes": ["The conduction bands are as low at Z, to within 0.01 eV.", "The gap with spin–orbit coupling is HSE06's, less the 0.03 eV that the coupling takes from the gap in r²SCAN on this structure.", "The remaining notes are on the crystal's structure and ground state.", "Another structure of this formula, one from Alexandria in space group Cmce, lies 13 meV per atom below the crystal."]}, "run_times": {"this_property": ["HSE06 single point with band energies (28 atoms, 36 k-points, bands at 6 k-points): 59 s on 16 vCPUs (AMD EPYC).", "r²SCAN+SOC single point with band energies (28 atoms, 24 k-points, with a search for the band edges over many further k-points): 28 s on 16 vCPUs (AMD EPYC).", "Together these used 23 vCPU-minutes.", "Of these, the runs added for a study of the band edges with spin–orbit coupling (methods run: r²SCAN+SOC) used 7.5 vCPU-minutes.", "A calculation may also rest on runs that weren't added for it."]}}